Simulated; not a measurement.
{"formula": "YPO4", "space_group": "I4_1/amd", "property": "point defect", "of": {"defect": "C on O's site"}, "method": {"name": "DD-RSH-CAM supercell at one k-point, with the atoms held where r²SCAN left them after a search in PBEsol, and corrected for its size", "program": "VASP 6.6.1, with our DFT code for the band gap and the permittivities, and pydefect 0.10.1 for the correction", "known_error": "Four deep acceptors' levels were 0.4 to 1.2 eV deeper than measured."}, "notes": ["Charges from +4 to −2 were calculated, in a supercell of 72 atoms whose images lie 9.8 Å apart. There, at one mean-value k-point, away from Γ, VASP relaxed 23 defect structures with PBEsol, and then, with r²SCAN, the best at each charge that the defect held. A relaxation stops, often at its first step in the second functional, once it is predicted to gain under 4 meV more in the first or 8 meV in the second, and that gain is counted. One that runs out of steps may have up to 50 meV left. The size correction (after Kumagai and Oba) uses a static permittivity of 8.2 to 9.3 by axis.", "In our tests on nine oxides of Zn, Cd or main-group metals, DD-RSH-CAM's gap was always wider than the measured one, by 0.7 eV on average. So this gap may be too wide, and levels may lie nearer one edge or both than is given.", "The remaining notes are on the crystal's structure and ground state.", "The gap in r²SCAN is typically 20 to 30% too narrow, by our tests."], "caution": "Some of these results are doubtful; see the notes after them.", "values": {"host_band_gap_eV": 10.04, "stable_charges": [4, 2, 0, -1, -2], "further_charges_may_be_stable": true, "transition_levels": [{"charges": "+4/+2", "above_valence_band_eV": 2.9, "below_conduction_band_eV": 7.14}, {"charges": "+2/0", "above_valence_band_eV": 3.49, "below_conduction_band_eV": 6.55}, {"charges": "0/-1", "above_valence_band_eV": 5.71, "below_conduction_band_eV": 4.33}, {"charges": "-1/-2", "above_valence_band_eV": 6.83, "below_conduction_band_eV": 3.21}]}, "structure": {"origin_choice": 2, "cell": {"a": 6.904, "c": 6.026}, "sites": [["Y", "4a", 0, 0.75, 0.125], ["P", "4b", 0, 0.25, 0.375], ["O", "16h", 0, 0.0754, 0.2157]], "relaxed_in": "r²SCAN", "starting_structure": "a measured one from the Crystallography Open Database"}, "ground_state": {"method": "r²SCAN", "program": "our DFT code", "energy_above_hull_meV_per_atom": 0, "magnetic_order": "none"}, "notes_on_the_results": {"notes": ["VASP then ran DD-RSH-CAM on seven of the defect's structures and on the perfect cell, with the atoms held. Those are the states that were stable in r²SCAN or might become so, and the hybrid hasn't tested any other charge. The valence-band top is the perfect cell's highest level, moved by r²SCAN's step from its k-point to the true top, and the gap of 10.0 eV is DD-RSH-CAM's by our DFT code. DD-RSH-CAM's share of exact exchange falls from 100% at short range to 32% at long range, which is the inverse of the crystal's electronic permittivity, and is half way between at 0.3 Å.", "As the Fermi level rises through the gap, the defect's charge goes from +4 to +2, then 0, then −1, then −2. (+4/+2) lies 2.90 eV above the valence-band top and 7.14 eV below the conduction-band bottom. It takes more than one electron at once (negative U), and there the charge +3 lies 0.85 eV higher. (+2/0) lies 3.49 eV above the valence-band top and 6.55 eV below the conduction-band bottom. It takes more than one electron at once (negative U), and there the charge +1 lies 0.65 eV higher. (0/−1) lies 5.71 eV above the valence-band top and 4.33 eV below the conduction-band bottom. (−1/−2) lies 6.83 eV above the valence-band top and 3.21 eV below the conduction-band bottom.", "Counting from the valence-band top, the study from r²SCAN's energies, in HSE06's gap of 7.8 eV, has (+4/+2) at 1.38 eV; (+2/0) at 2.00 eV; (0/−1) at 4.14 eV; (−1/−2) at 5.24 eV. That puts (+4/+2) 6.45 eV, (+2/0) 5.82 eV, (0/−1) 3.69 eV and (−1/−2) 2.58 eV below HSE06's conduction-band bottom.", "At a charge of −2, it has 1 P at 1.60 Å and 2 Y at 2.18 to 2.26 Å, where O had 1 P at 1.54 Å and 2 Y at 2.31 to 2.38 Å. At a charge of −1, with one unpaired electron and 77% of the atoms' spin on one C, it has 1 P at 1.65 Å and 2 Y at 2.28 to 2.39 Å, where O had 1 P at 1.54 Å and 2 Y at 2.31 to 2.38 Å. At a charge of 0, with two unpaired electrons and 72% of the atoms' spin on one C, it has 1 P at 1.71 Å and 2 Y at 2.37 to 2.52 Å, where O had 1 P at 1.54 Å and 2 Y at 2.31 to 2.38 Å. At a charge of +2, it has 2 O at 1.55 Å, 1 P at 1.84 Å and 1 Y at 2.33 Å, where O had 1 P at 1.54 Å and 1 Y at 2.31 Å, and lies 0.9 Å off the site, and 2 O atoms have moved 0.8 Å towards the defect's site. At a charge of +4, it has 2 O at 1.37 Å, where O had 1 P at 1.54 Å and 1 Y at 2.31 Å (of which 1 Y is now 2.99 Å away and 1 P is now 3.31 Å away), and lies 1.9 Å off the site, and one P atom has moved 1.0 Å away from the defect's site.", "At a charge of 0, DD-RSH-CAM leaves a force of 1.2 eV/Å, net of any in the perfect cell, on an atom, so that state might gain up to some tenths of an eV by relaxing.", "No charge more positive than +4 was calculated, though it may reach one, so a level may be missing. Each charge's spin was chosen at a k-point that splits degenerate levels, and in PBEsol unless another came close there, so a higher one may be the true one. Only the nearest neighbours are listed, so longer bonds may be left out.", "The remaining notes are on the crystal's structure and ground state.", "Learned potentials relaxed some other structures of this formula and put them higher, and DFT didn't calculate them, so one may still be lower."]}, "run_times": {"this_property": ["Our DFT code, r²SCAN DFPT permittivity and Born charges with their ground state (12 atoms, 4×4×4 k-mesh, further k-points of its own for the field's response): 10 s on 4 vCPUs (Intel Xeon).", "Our DFT code, RPA@r²SCAN dielectric matrix at one q-point with its ground state (12 atoms, 4 k-points, 1,289 empty bands, 150 eV screening cutoff): 20 s on 16 vCPUs (Intel Xeon).", "Our DFT code, DD-RSH-CAM single point (12 atoms, 32 k-points): 20 s on 16 vCPUs (Intel Xeon).", "Our DFT code, DD-RSH-CAM's screened stand-in single point with band energies (12 atoms, 32 k-points, bands at 3 k-points): 36 s on 16 vCPUs (Intel Xeon).", "Our DFT code, r²SCAN single point (12 atoms, 4×4×4 k-mesh): 6 s on 4 vCPUs (AMD EPYC).", "Our DFT code, HSE06 single point with band energies (12 atoms, 32 k-points, bands at 3 k-points): 19 s on 16 vCPUs (AMD EPYC).", "Our DFT code, r²SCAN single point with band energies (12 atoms, 5×5×5 k-mesh, bands at 4 k-points): 7 s on 4 vCPUs (AMD EPYC).", "Our DFT code, r²SCAN DFPT Γ-point phonons, permittivity and Born charges with their ground state (12 atoms, 4×4×4 k-mesh, further k-points of its own for the field's response): 24 s on 16 vCPUs (Intel Xeon).", "pydefect, finite-size charge corrections, 30 runs: 2 to 3 s each on 4 vCPUs (AMD EPYC), summing to 69 s.", "Its runs, timed or not, include those on the perfect crystal, and the semilocal search for the defect's structures."]}}